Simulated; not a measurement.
{"formula": "BaSrSeS", "space_group": "R3m", "property": "Bader charges", "method": {"name": "r²SCAN+rVV10, with Bader's analysis of the density", "program": "our DFT code", "known_error": "In our tests on over 100 crystals, our DFT code's and VASP's mean charges of an element differed by 0.01 e in the median, and by about 0.3 e at most, in perchlorates, where our DFT code's match a calculation with all the electrons."}, "notes": ["A Bader charge is not an oxidation state: in a salt it's usually smaller, and in an alloy it also counts how the atoms share the space.", "Our own script averages the atoms' charges, and gives any maximum of the density on a bond between two like atoms of a non-metal or metalloid to those atoms.", "The remaining notes are on the crystal's structure and ground state.", "The gap in r²SCAN+rVV10 is typically 20 to 30% too narrow, by our tests."], "values": {"mean_charges_e": {"Ba": 1.44, "Sr": 1.52, "Se": -1.46, "S": -1.5}, "mean_basin_volumes_Å3": {"Ba": 27.4, "Sr": 19.7, "Se": 41.4, "S": 37.4}}, "structure": {"cell": {"a": 4.46, "c": 21.925}, "sites": [["Ba", "3a", 0, 0, 0], ["Sr", "3a", 0, 0, 0.4946], ["Se", "3a", 0, 0, 0.2424], ["S", "3a", 0, 0, 0.7516]], "relaxed_in": "r²SCAN+rVV10", "starting_structure": "a calculated one from the Alexandria database"}, "ground_state": {"method": "r²SCAN+rVV10", "program": "our DFT code", "energy_above_hull_meV_per_atom": 29, "magnetic_order": "none"}, "run_times": {"this_property": ["Our DFT code, r²SCAN+rVV10 single point with Bader charges (4 atoms, 338 k-points): 13 s on 4 vCPUs (AMD EPYC)."]}}